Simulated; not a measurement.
{"formula": "MnPd5Sn3", "space_group": "P6_3/mcm", "property": "Bader charges", "method": {"name": "r²SCAN, with Bader's analysis of the density", "program": "our DFT code", "known_error": "In our tests on over 100 crystals, our DFT code's and VASP's mean charges of an element differed by 0.01 e in the median, and by about 0.3 e at most, in perchlorates, where our DFT code's match a calculation with all the electrons."}, "notes": ["Sites are numbered by element in the order of the structure's list, and are given only where an element's atoms differ by 0.05 e or more.", "A Bader charge is not an oxidation state: in a salt it's usually smaller, and in an alloy it also counts how the atoms share the space.", "Our own script averages the atoms' charges, and gives any maximum of the density on a bond between two like atoms of a non-metal or metalloid to those atoms.", "Electrons between the atoms, as in an electride, count as an atom's unless the density has a maximum there.", "The values leave out spin–orbit coupling.", "The remaining notes are on the crystal's structure and ground state.", "r²SCAN can give a metal moments that are too large, or that the real one lacks, and can choose the wrong order."], "structure": {"cell": {"a": 7.867, "c": 5.695}, "sites": [["Mn", "2b", 0, 0, 0], ["Pd", "4d", "1/3", "2/3", 0], ["Pd", "6g", 0.3037, 0, 0.25], ["Sn", "6g", 0.6408, 0, 0.25]], "relaxed_in": "r²SCAN", "starting_structure": "a calculated one from the Alexandria database"}, "values": {"mean_charges_e": {"Mn": 0.77, "Pd": -0.54, "Sn": 0.64}, "charges_of_unlike_sites_e": {"Pd1": -0.32, "Pd2": -0.68}, "mean_basin_volumes_Å3": {"Mn": 12.2, "Pd": 17.8, "Sn": 17.1}}, "ground_state": {"method": "r²SCAN", "program": "our DFT code", "energy_above_hull_meV_per_atom": 46, "magnetic_order": "ferromagnetic"}, "run_times": {"this_property": ["Our DFT code, r²SCAN single point with Bader charges (18 atoms, 432 k-points, spin-polarised): 92 s on 16 vCPUs (Intel Xeon)."]}}